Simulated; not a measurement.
{"formula": "UFeC2", "space_group": "P4/nmm", "property": "a calculation that gave no result", "of": {"calculation": "harmonic phonons", "settings": {"functional": "r2SCAN", "listed": true, "wide": true}}, "method": {"name": "harmonic phonons, for the crystal as relaxed in r²SCAN", "program": "dft"}, "notes": ["The remaining notes are on the crystal's structure and ground state.", "r²SCAN puts the magnetic metals Cr, Fe and Co too low in energy beside many of their compounds, so one that has been made can seem unstable, most of all where that element is among its competing phases.", "A partly filled 5f shell has several states in r²SCAN, and a calculation can end in one that is up to 0.1 eV per atom above the lowest, with another gap and another ranking of the magnetic orders. In our tests, r²SCAN's volumes for metals with moments on uranium ran from 4% too small to 7% too large. In our tests against measurement, r²SCAN bound uranium's carbides too weakly, by 0.05 to 0.3 eV per atom, and most where they have least carbon.", "DFT can miss strong correlation in the 5f bands of uranium, so the real states at the Fermi level may be quite different.", "r²SCAN can give a metal moments that are too large, or that the real one lacks, and can choose the wrong order."], "caution": "Some of these results are doubtful; see the notes after them.", "structure": {"origin_choice": 2, "cell": {"a": 3.485, "c": 7.632}, "sites": [["U", "2c", 0.25, 0.25, 0.3273], ["Fe", "2a", 0.75, 0.25, 0], ["C", "2c", 0.25, 0.25, 0.6359], ["C", "2c", 0.25, 0.25, 0.8256]], "relaxed_in": "r²SCAN", "starting_structure": "a calculated one from the Materials Project"}, "ground_state": {"method": "r²SCAN", "program": "dft", "energy_above_hull_meV_per_atom": 56, "magnetic_order": "antiferromagnetic"}, "notes_on_the_results": {"notes": ["The spectrum isn't settled, since shifts of the atoms by about 0.003 Å changed the energy or the moments by more than harmonic forces allow.", "The remaining notes are on the crystal's structure and ground state.", "The ground state's moments on uranium are the spins alone, without the orbital moments that spin–orbit coupling brings. The real moments on uranium, and their order, may be quite different, and in many such metals they vanish."]}, "run_times": {"this_calculation": ["r²SCAN single point, 9 runs (16 atoms, 512 k-points, spin-polarised): 21 s to 27 min each on 16 vCPUs, summing to 2.8 h."]}}